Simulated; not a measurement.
{"formula": "K3BiSc2Se6", "space_group": "C2/m", "property": "refractive index and optical absorption", "method": {"name": "r²SCAN+rVV10 by independent particles, moved to HSE06's gap, without excitons, local fields, phonons or spin–orbit coupling", "program": "dft", "known_error": "In our tests on 54 crystals with direct gaps over 1.2 eV, it missed the refractive index measured below the gap by 3% on average, while Abbe numbers were about a quarter too high, and absorption near the edge was often only half the measured."}, "notes": ["If p, d or f levels of Bi form a band edge, spin–orbit coupling mixes them, which can brighten a weak or forbidden transition, though not one that parity forbids, and can shrink the spread between polarisations.", "The onsets share the error of HSE06's gap. In our tests on 56 compounds of Tl, Pb or Bi, HSE06 without spin–orbit coupling missed the measured gap by 0.5 eV on average, and was usually too wide.", "Coordinates of k are in the reciprocal axes of the conventional cell.", "The remaining notes are on the crystal's structure and ground state.", "With spin–orbit coupling a gap in r²SCAN+rVV10 is usually too narrow, so it needn't be nearer the real one than the gap without."], "caution": "Some of these results are doubtful; see the notes after them.", "structure": {"cell": {"a": 7.075, "b": 12.253, "c": 7.877, "beta": 107.47}, "sites": [["K", "2a", 0, 0, 0], ["K", "4g", 0, 0.339, 0], ["Bi", "2d", 0, 0.5, 0.5], ["Sc", "4h", 0, 0.1674, 0.5], ["Se", "4i", 0.2147, 0, 0.7007], ["Se", "8j", 0.2438, 0.3239, 0.7027]], "relaxed_in": "r²SCAN+rVV10", "starting_structure": "a calculated one from the Alexandria database"}, "values": {"refractive_index_at_long_wavelengths": 2.53, "electronic_permittivity": 6.38, "refractive_index_at_589_nm": 2.74, "refractive_index_at_589_nm_by_polarisation": {"perpendicular to the ab plane": 2.52, "along b": 2.85, "along a": 2.85}, "birefringence_at_long_wavelengths": 0.235, "birefringence_at_589_nm": 0.338, "abbe_number": 8.6, "onset_of_direct_absorption_at_1_per_μm_eV": 3.22, "onset_above_band_gap_eV": 0.34, "onset_of_direct_absorption_at_10_per_μm_eV": 3.26, "direct_absorption_at_589_nm_per_μm": 0, "efficiency_of_an_ideal_solar_cell_0.5_μm_thick_by_direct_absorption_percent": 2.4}, "ground_state": {"method": "r²SCAN+rVV10", "program": "dft", "energy_above_hull_meV_per_atom": 6, "magnetic_order": "none"}, "notes_on_the_results": {"notes": ["Every transition is moved up by 0.64 eV, which makes the least direct gap 3.22 eV, as in HSE06. The band gap in HSE06 is 2.89 eV, and without phonons nothing is absorbed between the two.", "The transition across r²SCAN+rVV10's least direct gap, at a point near k = (0, 0.44, 0), is weak: its Kane energy 2|p|²/m is 0.77 eV, as a mean over polarisations. The first transition at that point whose mean Kane energy is 1 eV or more lies 0.25 eV higher. But absorption is strong just above that gap, so the transition across the least direct gap doesn't describe the edge.", "Some polarisation reaches 1 per μm at 3.22 eV, and at 3.43 eV all of them do, a spread of 0.21 eV. The first polarisation lies along a and the last perpendicular to the ab plane, 90° apart.", "Up to 10 eV, the mean ε₂, smoothed by 0.1 eV, has 5 peaks, of which the lowest in energy and the most prominent are 8.7 at 3.8 eV, 13 at 4.7 eV, 13 at 5.4 eV and 3.9 at 7.7 eV.", "Sunlight (AM1.5G) offers 2.5 mA/cm² above the band gap of 2.89 eV, of which a film 500 nm thick on a mirror, with no reflection at its front, absorbs 1.0 by direct transitions. With only the radiative loss of a perfect absorber with that gap, a film's efficiency would be 2.4%. With so indirect a gap a real film also absorbs with a phonon's help, as silicon does, and could be far more efficient.", "Spin–orbit coupling, which is left out, narrows the least direct gap by 0.65 eV, and may move the onsets by as much. The Abbe number would be lower, with the edge so near to blue light. A solar cell's efficiency could be far from this one.", "The remaining notes are on the crystal's structure and ground state.", "Spin–orbit coupling narrows the gap in r²SCAN+rVV10 little, if at all. In our tests on such compounds of Pb, Bi or Po, that gap was typically 20 to 30% narrower than HSE06's, which may itself be too wide."]}, "run_times": {"this_property": ["HSE06 single point with band energies (12 atoms, 30 k-points, bands at 7 k-points): 42 s on 16 vCPUs (Intel Xeon).", "r²SCAN+rVV10 single point with independent-particle optics (12 atoms, 60 k-points, 30-point k-mesh for the optics, 149 bands, k·p interpolation between the k-points): 99 s on 4 vCPUs (Intel Xeon).", "r²SCAN+rVV10 single point with independent-particle optics (12 atoms, 60 k-points, 1 k-point for the optics, 36 empty bands): 51 s on 4 vCPUs (Intel Xeon).", "Together these used 21 vCPU-minutes."]}}